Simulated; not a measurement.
{"formula": "InGaS3", "space_group": "P1", "property": "effective masses", "method": {"name": "r²SCAN+rVV10 without spin–orbit coupling or phonons, as the bare bands' conductivity masses, averaged over each edge's carriers at 300 K", "program": "The DFT code and BoltzTraP2 26.3.1", "known_error": "We have no test on bands as narrow as its holes', whose masses depend strongly on the functional, and whose real carriers often hop as small polarons, while in our tests the electrons' masses of 12 semiconductors were 8% off HSE06's."}, "notes": ["A carrier's mass is the harmonic mean over directions.", "The distance to the next band is the least at one k-point, among the states within 0.1 eV of the edge.", "Coordinates of k are in the reciprocal axes of the conventional cell."], "caution": "The crystal's structure or ground state is in some doubt; see the notes after the results.", "values": {"electron_mass_mₑ": 0.27, "electron_masses_by_direction_mₑ": {"at 4° from the normal to the ab plane": 0.32, "across that direction": 0.25}, "electron_mass_within_layers_mₑ": 0.25, "electron_density_of_states_mass_mₑ": 0.26, "effective_density_of_conduction_states_at_300_K_per_cm3": 3.3e+18, "conduction_bottom_at": "Γ", "distance_to_the_next_conduction_band_eV": 1.28, "hole_mass_mₑ": 5.3, "hole_masses_by_direction_mₑ": {"at 2° from the normal to the bc plane": 3.0, "at 10° from c": 7.7, "at 18° from b": 9.6}, "hole_mass_within_layers_mₑ": 4.5, "hole_density_of_states_mass_mₑ": 5.4, "effective_density_of_valence_states_at_300_K_per_cm3": 3.1e+20, "valence_top_at": "zone-boundary point k = (0, 0, 0.5)", "distance_to_the_next_valence_band_eV": 0.02}, "structure": {"cell": {"a": 6.621, "b": 6.616, "c": 15.142, "alpha": 82.13, "beta": 86.29, "gamma": 60.07}, "sites": [["In", "1a", 0, 0, 0], ["In", "1a", 0.0091, 0.5906, 0.264], ["In", "1a", 0.3469, 0.3472, 0.9921], ["In", "1a", 0.6628, 0.6847, 0.0001], ["In", "1a", 0.6723, 0.2617, 0.2645], ["Ga", "1a", 0.0199, 0.4212, 0.7505], ["Ga", "1a", 0.3372, 0.9304, 0.249], ["Ga", "1a", 0.3379, 0.7536, 0.6862], ["Ga", "1a", 0.6941, 0.8367, 0.556], ["Ga", "1a", 0.9822, 0.1927, 0.5559], ["S", "1a", -0.0007, 0.1048, 0.7134], ["S", "1a", 0.0096, 0.6334, 0.1009], ["S", "1a", 0.0376, 0.2099, 0.3242], ["S", "1a", 0.3306, 0.9848, 0.1016], ["S", "1a", 0.3356, 0.7121, 0.9119], ["S", "1a", 0.3377, 0.8529, 0.532], ["S", "1a", 0.3399, 0.6034, 0.3256], ["S", "1a", 0.3582, 0.4082, 0.7246], ["S", "1a", 0.6438, 0.9073, 0.3214], ["S", "1a", 0.6721, 0.0328, 0.9122], ["S", "1a", 0.6741, 0.3121, 0.101], ["S", "1a", 0.6777, 0.7643, 0.7134], ["S", "1a", 0.6825, 0.1749, 0.5033], ["S", "1a", 0.9959, 0.5193, 0.5048], ["S", "1a", 0.9999, 0.3695, 0.9123]], "relaxed_in": "r²SCAN+rVV10", "starting_structure": "a calculated one from the Alexandria database"}, "ground_state": {"method": "r²SCAN+rVV10", "program": "dft", "energy_above_hull_meV_per_atom": 51, "magnetic_order": "none"}, "notes_on_the_results": {"notes": ["The valence band comes within 0.02 eV of its top at Γ too.", "The remaining notes are on the crystal's structure and ground state.", "The crystal lies 51 meV per atom above another structure of this formula, one from the Materials Project in space group Cmc2_1.", "At its size, the gap in r²SCAN+rVV10 is typically 20 to 40% too narrow, by our tests, and can be under half the real one."]}, "run_times": {"this_property": ["r²SCAN+rVV10 single point with band energies, 5 runs (25 atoms, 24 k-points): from 45 s (bands at 270 k-points) to 5.0 min (bands at 291 k-points) on 16 vCPUs, summing to 11 min.", "BoltzTraP2, band interpolation and Boltzmann transport (25 atoms, 4 bands, 587 irreducible k-points): 5 s on 4 vCPUs (Intel Xeon).", "Together these used 3.0 vCPU-hours."]}}